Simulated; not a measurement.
{"formula": "YBiO3", "space_group": "Pnma", "property": "point defect", "of": {"defect": "Sn on Bi's site"}, "method": {"name": "HSE06 supercell at one k-point, with the atoms held where r²SCAN left them after a search in PBEsol, and corrected for its size", "program": "VASP 6.6.1, with our DFT code for the band gap and the permittivities, and pydefect 0.10.1 for the correction"}, "notes": ["Charges from +1 to −1 were calculated, in a supercell of 80 atoms whose images lie 11.5 Å apart. There, at one mean-value k-point, away from Γ, VASP relaxed nine defect structures with PBEsol, and then, with r²SCAN, the best at each charge that the defect held. A relaxation stops, often at its first step in the second functional, once it is predicted to gain under 4 meV more in the first or 8 meV in the second, and that gain is counted. One that runs out of steps may have up to 50 meV left. The size correction (after Kumagai and Oba) uses a static permittivity of 22 to 39 by axis.", "Only the nearest neighbours are listed, so longer bonds may be left out.", "In such a compound of Bi, HSE06's gap may be too wide as well as too narrow, and the levels' depths err with it.", "The remaining notes are on the crystal's structure and ground state.", "With spin–orbit coupling a gap in r²SCAN is usually too narrow, so it needn't be nearer the real one than the gap without."], "caution": "Some of these results are doubtful; see the notes after them.", "structure": {"cell": {"a": 6.233, "b": 8.395, "c": 5.755}, "sites": [["Y", "4a", 0, 0, 0], ["Bi", "4c", 0.0302, 0.25, 0.4875], ["O", "4c", 0.4486, 0.25, 0.6484], ["O", "8d", 0.1798, 0.567, 0.6638]], "relaxed_in": "r²SCAN", "starting_structure": "a calculated one from the Alexandria database"}, "values": {"host_band_gap_eV": 3.94, "stable_charges": [1, -1], "transition_levels": [{"charges": "+1/-1", "above_valence_band_eV": 2.01, "below_conduction_band_eV": 1.93}]}, "ground_state": {"method": "r²SCAN", "program": "our DFT code", "energy_above_hull_meV_per_atom": 53, "magnetic_order": "none"}, "notes_on_the_results": {"notes": ["VASP then ran HSE06 on three of the defect's structures and on the perfect cell, with the atoms held. Those are the states that were stable in r²SCAN or might become so, and the hybrid hasn't tested any other charge. The valence-band top is the perfect cell's highest level, moved by r²SCAN's step from its k-point to the true top, and the gap of 3.9 eV is HSE06's by our DFT code. These values leave out spin–orbit coupling, which narrows the ground state's gap by 0.40 eV.", "As the Fermi level rises through the gap, the defect's charge goes from +1 to −1. (+1/−1) lies 2.01 eV above the valence-band top and 1.93 eV below the conduction-band bottom. It takes more than one electron at once (negative U), and there the charge 0 lies 0.34 eV higher.", "Counting from the valence-band top, the study from r²SCAN's energies, in the same gap, has (+1/−1) at 2.00 eV.", "At a charge of −1, it has 3 O at 2.15 Å, where Bi had 3 O at 2.16 to 2.20 Å. At a charge of +1, it has 6 O at 2.04 to 2.27 Å, where Bi had 3 O at 2.16 to 2.20 Å, and lies 0.5 Å off the site, and one O atom has moved 0.7 Å towards the defect's site.", "Another form of this crystal is 2 meV per atom lower, so this one may be unstable to a distortion that this supercell can't hold.", "The remaining notes are on the crystal's structure and ground state.", "Without spin–orbit coupling, a wide gap in r²SCAN of an oxide of Bi is typically within about 10% of the measured edge of absorption."], "on_the_method": {"known_error": "Twenty donors' levels were 0.13 eV from measured ones on average, but the eight deeper than 0.1 eV were 0.3 off and the worst 1.2."}}, "run_times": {"this_property": ["Our DFT code, r²SCAN single point (20 atoms, 36 k-points): 16 s on 4 vCPUs (Intel Xeon).", "Our DFT code, HSE06 single point with band energies (20 atoms, 24 k-points, bands at 3 k-points): 76 s on 16 vCPUs (AMD EPYC).", "Our DFT code, r²SCAN single point with band energies (20 atoms, 64 k-points, bands at 4 k-points): 13 s on 4 vCPUs (AMD EPYC).", "Our DFT code, r²SCAN DFPT Γ-point phonons, permittivity and Born charges with their ground state (20 atoms, 36 k-points, further k-points of its own for the field's response): 62 s on 16 vCPUs (AMD EPYC).", "pydefect, finite-size charge corrections, 10 runs: 2 to 3 s each on 4 vCPUs, summing to 26 s.", "Its runs, timed or not, include those on the perfect crystal, and the semilocal search for the defect's structures."]}}